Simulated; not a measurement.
{"formula": "CsFe2F6", "space_group": "Pnma", "property": "Bader charges", "method": {"name": "r²SCAN+U (U = 2.5 eV on Fe), with Bader's analysis of the density", "program": "our DFT code", "known_error": "In our tests on over 100 crystals, our DFT code's and VASP's mean charges of an element differed by 0.01 e in the median, and by about 0.3 e at most, in perchlorates, where our DFT code's match a calculation with all the electrons."}, "notes": ["Sites are numbered by element in the order of the structure's list, and are given only where an element's atoms differ by 0.05 e or more.", "A Bader charge is not an oxidation state: in a salt it's usually smaller, and in an alloy it also counts how the atoms share the space.", "Our own script averages the atoms' charges, and gives any maximum of the density on a bond between two like atoms of a non-metal or metalloid to those atoms.", "The remaining notes are on the crystal's structure and ground state.", "In our tests on five chlorides and bromides, the gap in r²SCAN with a U was up to 1.5 eV too narrow. We have tested no fluoride, whose gap may be several eV too narrow.", "r²SCAN+U can choose the wrong magnetic order, or give one to a crystal that really has none."], "structure": {"cell": {"a": 7.196, "b": 7.512, "c": 10.401}, "sites": [["Cs", "4c", 0.0132, 0.25, 0.373], ["Fe", "4a", 0, 0, 0], ["Fe", "4c", 0.2161, 0.25, 0.7355], ["F", "4c", 0.0497, 0.25, 0.0438], ["F", "4c", 0.4538, 0.25, 0.8303], ["F", "8d", 0.142, 0.0213, 0.8442], ["F", "8d", 0.2244, 0.5611, 0.0911]], "relaxed_in": "r²SCAN+U (U = 2.5 eV on Fe)", "starting_structure": "a measured one from the Crystallography Open Database"}, "values": {"mean_charges_e": {"Cs": 0.95, "Fe": 1.88, "F": -0.78}, "charges_of_unlike_sites_e": {"Fe1": 2.14, "Fe2": 1.62}, "mean_basin_volumes_Å3": {"Cs": 36.2, "Fe": 8.4, "F": 14.6}}, "ground_state": {"method": "r²SCAN+U", "program": "our DFT code", "energy_above_hull_meV_per_atom": 0, "magnetic_order": "antiferromagnetic"}, "run_times": {"this_property": ["Our DFT code, r²SCAN+U single point with Bader charges (36 atoms, 72 k-points, spin-polarised): 2.7 min on 16 vCPUs (AMD EPYC)."]}}